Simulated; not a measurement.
{"formula": "Sm2O3", "space_group": "C2/m", "property": "relaxed structure and ground state", "method": {"name": "B3LYP", "program": "our DFT code", "in_general": "The crystal is relaxed with density functional theory in our DFT code, a plane-wave PAW code, using B3LYP, a hybrid functional that was fitted to molecules, with a fifth of exact exchange, with spin. DFT starts from a learned potential's guess (PET-MAD or PET-OMat) where that lies near the starting structure, and from the starting structure too where the guess goes far. A few collinear magnetic orders are tried wherever a moment survives, and the relaxation keeps the starting symmetry unless such an order lowers it. All this is at 0 K, for perfectly ordered crystals, without zero-point energy, spin–orbit coupling, a Hubbard U or long-range dispersion forces. Here r²SCAN relaxes each crystal first and searches its magnetic orders. B3LYP then relaxes it again on a coarser k-mesh, and its energy is corrected to the usual mesh by the change that r²SCAN shows between the two. In HSE06, where we tested it, that leaves an error of about 2 meV per atom in an insulator, and up to 20 in a metal. Where both functionals give a crystal no moments and a gap of over 0.15 eV, and r²SCAN shows that the coarser mesh displaces its structure, that is corrected in the same way.", "caveats": ["Holding 4f in the core can leave false steps in formation energy against La and Lu, which keep it in the valence. We haven't measured them in B3LYP. A frozen 4f shell overstates the lanthanides' contraction. In our r²SCAN tests against measured cells, insulators' volumes were typically 2% too large with Pr or Nd and 1 to 2% too small with Dy to Tm, against 0.5% too large with Y, La or Lu.", "Our PAW files hold the 4f electrons of Sm in the core, as those of a trivalent ion, so its 4f moments and levels are left out unless a method treats that shell by name."]}, "notes": ["Sm is calculated as trivalent, with its 4f electrons held in the core, so their moment and levels are left out. Its PAW file is pslibrary's, regenerated by Quantum ESPRESSO 7.5's atomic code with an added f projector that was set by agreement with VASP.", "Holding 4f in the core can leave false steps in formation energy against La and Lu, which keep it in the valence. We haven't measured them in B3LYP. A frozen 4f shell overstates the lanthanides' contraction. In our r²SCAN tests against measured cells, insulators' volumes were typically 2% too large with Pr or Nd and 1 to 2% too small with Dy to Tm, against 0.5% too large with Y, La or Lu."], "structure": {"cell": {"a": 14.484, "b": 3.63, "c": 8.937, "beta": 100.36}, "sites": [["Sm", "4i", 0.1348, 0, 0.4888], ["Sm", "4i", 0.1915, 0, 0.1378], ["Sm", "4i", 0.4675, 0, 0.1865], ["O", "2a", 0, 0, 0], ["O", "4i", 0.0284, 0, 0.6568], ["O", "4i", 0.2946, 0, 0.3767], ["O", "4i", 0.3249, 0, 0.029], ["O", "4i", 0.3722, 0, 0.7174]], "relaxed_in": "B3LYP", "starting_structure": "a measured one from the Crystallography Open Database", "before_relaxation": {"space_group": "C2/m", "cell": {"a": 14.197, "b": 3.627, "c": 8.856, "beta": 99.99}, "sites": [["Sm", "4i", 0.1346, 0, 0.49], ["Sm", "4i", 0.19, 0, 0.1378], ["Sm", "4i", 0.4663, 0, 0.1879], ["O", "2a", 0, 0, 0], ["O", "4i", 0.0259, 0, 0.6562], ["O", "4i", 0.2984, 0, 0.3738], ["O", "4i", 0.325, 0, 0.0265], ["O", "4i", 0.3711, 0, 0.7136]]}}, "values": {"volume_Å3_per_atom": 15.41, "density_g_per_cm3": 7.52, "formation_energy_eV_per_atom": -3.715, "band_gap_eV": 5.58, "least_direct_gap_eV": 5.74, "magnetic_order_without_4f_moments": "none"}, "measured": ["Measured at an unlisted temperature: a = 14.197 Å, b = 3.627 Å, c = 8.856 Å and β = 99.99° (Schleid and Meyer, Journal of the Less-Common Metals 149, 73, 1989; COD 1530724). The relaxed volume is 2.9% larger. In the measured cell, the relaxed fractional coordinates put every atom within 0.07 Å of its measured place."], "notes_on_the_results": {"notes": ["Relaxed Sm₂O₃: space group C2/m, 15 atoms in the primitive cell, 15.41 Å³ per atom, 7.52 g/cm³", "Neighbours: Sm1 has 7 O at 2.31 to 2.68 Å. Sm2 has 7 O (6 at 2.31 to 2.50 and 1 at 2.82 Å). Sm3 has 6 O at 2.28 to 2.56 Å [SmO₆ octahedron, uneven bonds, angles 81 to 107°; 1 more O at 3.27 Å]. O1 has 6 Sm (4 at 2.56 and 2 at 2.82 Å). O2 has 4 Sm (2 at 2.29, 1 at 2.34 and 1 at 2.49 Å). O3 has 4 Sm (2 at 2.31, 1 at 2.37 and 1 at 2.68 Å). O4 has 4 Sm (1 at 2.28, 1 at 2.31 and 2 at 2.33 Å). O5 has 5 Sm (1 at 2.33, 2 at 2.50 and 2 at 2.58 Å). The shortest Sm–Sm distance is 3.38 Å.", "Formation energy: −3.715 eV per atom, from rhombohedral Sm (space group R-3m) and O₂ molecules.", "Magnetism: no moments. Sm's 4f moment is left out, since its 4f electrons are held in the core.", "r²SCAN had relaxed the crystal to 14.96 Å³ per atom.", "Band gap (B3LYP): 5.58 eV, indirect, from Γ to the zone-boundary point k = (1, 0, 0). The least direct gap is 5.74 eV, at a point near k = (0.89, 0, −0.07). On this structure r²SCAN's gap is 4.20 eV, and its least direct gap is 4.34 eV. Here k is in the reciprocal axes of the conventional cell."]}, "run_times": {"this_calculation": ["Our DFT code, r²SCAN single point, 3 runs (15 atoms): from 5 s (15 k-points) to 44 s (60 k-points, spin-polarised) on 4 vCPUs, summing to 79 s.", "Our DFT code, r²SCAN single point (15 atoms, 200 k-points): 4 s on 16 vCPUs (AMD EPYC).", "Our DFT code, r²SCAN relaxation (15 atoms, 60 k-points, 7 steps): 12 s on 16 vCPUs (AMD EPYC).", "Our DFT code, B3LYP relaxation (15 atoms, 15 k-points, 6 steps): 1.7 min on 16 vCPUs (AMD EPYC).", "Our DFT code, r²SCAN single point with band energies (15 atoms, 60 k-points, bands at 88 k-points): 6 s on 16 vCPUs (AMD EPYC).", "Our DFT code, r²SCAN single point with band energies, 2 runs (15 atoms, 60 k-points): 8 s (bands at 11 k-points) and 9 s (bands at 10 k-points) on 4 vCPUs (AMD EPYC).", "Our DFT code, B3LYP single point with band energies (15 atoms, 25 k-points, bands at 4 k-points): 67 s on 16 vCPUs (AMD EPYC).", "Together these used 57 vCPU-minutes."]}}